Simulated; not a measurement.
{"formula": "C26H36NiO4P2", "space_group": "P-1", "property": "band gap", "method": {"name": "HSE06, without phonons or spin–orbit coupling", "program": "dft", "known_error": "In our tests on 44 magnetic insulators of 3d metals, HSE06 missed the measured gap, mostly an edge of absorption, by 0.7 eV on average, and was usually too wide."}, "notes": ["The least direct gap is taken within one spin.", "Excitations within a partly filled d shell can absorb light far below this gap.", "Coordinates of k are in the reciprocal axes of the conventional cell.", "The remaining notes are on the crystal's structure and ground state.", "r²SCAN+rVV10 can choose the wrong magnetic order, or give one to a crystal that really has none."], "caution": "The crystal's structure or ground state is in some doubt; see the notes after the results.", "values": {"band_gap_eV": 3.28, "gap_type": "indirect", "valence_top_at": "zone-boundary point k = (0.5, 0, 0.5)", "conduction_bottom_at": "zone-boundary point k = (0, 0.5, 0.5)", "least_direct_gap_eV": 3.33, "least_direct_gap_at": "zone-boundary point k = (0, 0.5, 0.5)"}, "structure": {"cell": {"a": 8.236, "b": 8.718, "c": 9.992, "alpha": 65.94, "beta": 80.19, "gamma": 76}, "sites": [["Ni", "1a", 0, 0, 0], ["H", "2i", 0.0235, 0.7871, 0.7481], ["H", "2i", 0.0606, 0.3332, 0.0768], ["H", "2i", 0.1199, 0.8626, 0.4704], ["H", "2i", 0.1239, 0.5709, 0.8419], ["H", "2i", 0.1535, 0.3539, 0.562], ["H", "2i", 0.1382, 0.5484, 0.1814], ["H", "2i", 0.0616, 0.6574, 0.5499], ["H", "2i", 0.2492, 0.6915, 0.4319], ["H", "2i", 0.2176, 0.1254, 0.4229], ["H", "2i", 0.2743, 0.0621, 0.1948], ["H", "2i", 0.3287, 0.6191, 0.1569], ["H", "2i", 0.314, 0.475, 0.0765], ["H", "2i", 0.365, 0.422, 0.642], ["H", "2i", 0.3107, 0.716, 0.6634], ["H", "2i", 0.37, 0.3681, 0.834], ["H", "2i", 0.4271, 0.2325, 0.4927], ["H", "2i", 0.4749, 0.22, 0.7552], ["H", "2i", 0.4607, 0.8925, 0.9585], ["C", "2i", 0.0283, 0.7986, 0.3161], ["C", "2i", 0.0564, 0.6889, 0.8551], ["C", "2i", 0.1143, 0.2696, 0.671], ["C", "2i", 0.118, 0.7477, 0.4519], ["C", "2i", 0.2097, 0.2391, 0.7868], ["C", "2i", 0.2463, 0.5841, 0.1038], ["C", "2i", 0.3327, 0.1474, 0.3528], ["C", "2i", 0.363, 0.3194, 0.7508], ["C", "2i", 0.3677, 0.7984, 0.8234], ["C", "2i", 0.3642, 0.1119, 0.2258], ["C", "2i", 0.4011, 0.7639, 0.6955], ["C", "2i", 0.4501, 0.209, 0.392], ["C", "2i", 0.4865, 0.8616, 0.8612], ["P", "2i", 0.1746, 0.7702, 0.9412], ["O", "2i", 0.0924, 0.9005, 0.1993], ["O", "2i", 0.1802, 0.148, 0.9208]], "relaxed_in": "r²SCAN+rVV10", "starting_structure": "a measured one from the Crystallography Open Database"}, "ground_state": {"method": "r²SCAN+rVV10", "program": "dft", "energy_above_hull_meV_per_atom": 160, "band_gap_eV": 2.1, "magnetic_order": "ferromagnetic", "kind_of_order_is_decided_in_this_method": false}, "notes_on_the_results": {"notes": ["Both edges belong to the majority spin.", "The remaining notes are on the crystal's structure and ground state.", "Its volume ends 6% smaller than in the measured structure from which it began. The calculation leaves out thermal and zero-point expansion.", "The magnetic order is undecided, since the lowest states are too close to rank with confidence. The spins lie 8.2 Å or more apart and hardly couple, so they would be paramagnetic at all but the lowest temperatures.", "The gap depends on the order: in r²SCAN+rVV10 and on the same k-points, another state, with opposed spins and no net moment, has a gap that is 0.06 eV wider."]}, "run_times": {"this_property": ["HSE06 single point with band energies (69 atoms, 12 k-points, bands at 7 k-points, spin-polarised): 1.9 min on 32 vCPUs (Intel Xeon)."]}}